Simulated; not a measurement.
{"material": "amorphous Al₆₆Hf₂₄Y₁₀ oxide", "family": "amorphous high-κ oxides", "design": {"base": "Al", "second": "Hf", "second_percent": 24, "third": "Y", "third_percent": 10, "fourth": null, "fourth_percent": 0, "nitrogen": 0}, "nominal_atomic_percent": {"Al": 25.19, "Hf": 9.16, "O": 61.83, "Y": 3.82}, "method": "One cell of this glass, which learned potentials quenched from the melt and DFT then relaxed. One cell's values scatter about the glass's. Springs kept the hot anions from pairing. So fast a quench leaves more disorder than a real glass has, and the composition may really crystallise or unmix. VASP then calculated the cells in r²SCAN+rVV10 at one k-point, without spin. A cell counts as relaxed if no force is over 0.15 eV/Å. A learned potential proposes how the ions follow a strain or a field, and directions in which it slides are pinned. That can leave one cell's modulus a fifth too high. The moduli are Voigt's averages, an upper bound. Neighbours are counted within 1.32 times the cation's usual distance to its three nearest anions, and their means are over the cations. The mean bond length averages each kind of bond's median. The formation energy is from the elements' crystals and molecules, whose runs had their own cutoff and k-meshes, with no correction. The electrons' responses are plain r²SCAN's. The spectrum is of independent electrons on a finer mesh, with the empty bands raised by HSE06's shift. Tauc's line is fitted where α is 30,000 to 200,000 per cm, and no gap is given where it ends well below the cells' lowest transitions. The index is at 633 nm, from ε∞ in a finite field, with that spectrum's dispersion.", "check_against_measurements": {"summary": "Against measurements on dense films and bulk glasses of oxides and oxynitrides, this method's mean error, and its root-mean-square error in a change, were: density 1% low and 5% (45 cases); Young's modulus 18% low and 21% (29 cases); index 1% high and 3% (34 cases); dielectric constant κ 3% low and 37% (76 cases); Tauc gap 13% low and 23% (31 cases, and 1 with no value). Over amorphous materials of all sorts, they were 1% high and 2% for 50 bond lengths, and 1% high and 13% for 53 coordination numbers. No formation energy or thermal conductivity was compared.", "properties": {"density": {"bar": "met", "least_change_taken_as_resolved": "12%"}, "Young's modulus": {"bar": "missed, with an error in a change of 21% (23% among films), against a bar of 11% and 64% for predicting no change", "least_change_taken_as_resolved": "26%"}, "refractive index": {"bar": "missed, with an error in a change of 4.1% among films, against a bar of 3.5% and 19% for predicting no change", "least_change_taken_as_resolved": "7%"}, "dielectric constant κ": {"bar": "missed, with an error in a change of 37% (45% among films), against a bar of 15% and 90% for predicting no change", "least_change_taken_as_resolved": "57%"}, "Tauc gap": {"bar": "missed, with an error in a change of 23%, against a bar of 9% and 39% for predicting no change", "least_change_taken_as_resolved": "26%"}, "mean bond length": {"bar": "missed, with an error in a change of 2.7% among films, against a bar of 2% and 22% for predicting no change", "least_change_taken_as_resolved": "4%"}, "mean coordination number": {"bar": "missed, with an error in a change of 13% (15% among films), against a bar of 10% and 69% for predicting no change", "least_change_taken_as_resolved": "17%"}}}, "atoms_in_the_cell": {"Al": 24, "Hf": 9, "O": 60, "Y": 4}, "density_g_per_cm3": 5.134, "youngs_modulus_gpa": 136.748, "mean_coordination": 5.189, "mean_bond_length_angstrom": 1.965, "formation_energy_ev_per_atom": -3.413, "bulk_modulus_gpa": 104.256, "shear_modulus_gpa": 53.359, "failures": [], "structure_from_the_learned_potential": {"cubic_cell_side_angstrom": 10.5, "positions_angstrom": {"Al": [[8.288, 8.645, 5.483], [10.005, 4.097, 7.292], [3.921, 3.716, 9.139], [0.17, 8.931, 3.132], [5.73, 5.461, 1.252], [9.259, 9.095, 0.531], [4.112, 9.344, 7.217], [6.47, 2.838, 0.38], [4.08, 1.631, 1.333], [5.731, 10.252, 5.312], [5.807, 5.224, 4.179], [3.24, 4.622, 1.737], [1.244, 6.832, 10.28], [4.634, 5.775, 6.576], [5.166, 1.277, 8.655], [2.326, 1.035, 9.347], [7.09, 9.454, 8.25], [0.721, 8.872, 5.957], [0.579, 5.63, 2.422], [0.389, 1.208, 7.154], [6.222, 8.698, 0.566], [4.78, 2.809, 6.034], [4.251, 9.612, 2.56], [7.327, 5.092, 8.579]], "Hf": [[9.26, 7.317, 8.613], [1.258, 1.115, 1.989], [8.018, 1.71, 5.532], [8.835, 5.4, 5.159], [0.71, 3.854, 10.283], [3.141, 6.865, 4.11], [2.496, 0.814, 4.704], [1.533, 3.945, 4.988], [1.937, 6.516, 7.382]], "O": [[10.224, 4.716, 3.791], [2.595, 0.635, 0.526], [0.404, 5.285, 6.216], [3.823, 7.586, 7.232], [7.733, 9.037, 1.404], [0.603, 5.727, 8.957], [1.188, 2.231, 3.76], [8.716, 3.52, 6.076], [1.261, 0.036, 6.188], [9.907, 3.348, 8.877], [8.222, 8.455, 7.236], [10.224, 10.003, 1.717], [5.568, 7.124, 0.918], [5.836, 9.469, 6.903], [4.825, 2.184, 10.154], [7.938, 7.078, 4.879], [7.884, 1.784, 0.771], [3.707, 0.186, 8.427], [4.421, 4.785, 0.164], [10.281, 7.778, 10.432], [6.789, 0.712, 8.547], [8.475, 1.808, 3.643], [9.916, 8.894, 4.781], [3.879, 10.199, 5.654], [2.906, 5.382, 5.785], [10.078, 4.861, 1.17], [5.416, 4.35, 5.651], [3.383, 8.143, 2.698], [7.445, 4.699, 3.853], [7.088, 3.45, 9.214], [9.167, 1.008, 7.007], [3.449, 0.716, 2.854], [7.566, 10.181, 5.048], [8.655, 9.528, 9.428], [5.957, 1.583, 5.561], [2.199, 5.162, 3.253], [0.501, 7.318, 2.688], [4.624, 2.709, 7.759], [5.576, 9.754, 3.662], [8.733, 5.526, 7.432], [0.063, 2.272, 0.872], [5.189, 10.024, 1.13], [7.846, 6.426, 9.625], [5.884, 5.803, 7.85], [0.414, 7.953, 7.412], [0.703, 0.781, 8.802], [1.909, 5.542, 0.836], [5.666, 2.136, 1.963], [2.348, 2.885, 9.371], [0.768, 2.839, 6.586], [4.741, 5.16, 2.72], [5.947, 8.66, 9.339], [1.963, 7.779, 5.406], [3.215, 2.644, 5.275], [2.489, 7.522, 9.334], [3.44, 5.178, 8.182], [7.012, 4.357, 1.177], [4.994, 6.657, 4.913], [1.389, 10.103, 3.514], [2.81, 2.946, 1.604]], "Y": [[8.708, 3.522, 2.26], [4.582, 6.878, 9.352], [8.782, 1.449, 9.314], [7.071, 0.448, 2.476]]}}, "structure_relaxed_by_dft": {"cubic_cell_side_angstrom": 10.491, "positions_angstrom": {"Al": [[8.271, 8.628, 5.474], [9.986, 4.077, 7.276], [3.921, 3.711, 9.124], [0.164, 8.937, 3.128], [5.729, 5.457, 1.253], [9.25, 9.072, 0.539], [4.108, 9.333, 7.211], [6.458, 2.838, 0.381], [4.072, 1.623, 1.329], [5.72, 10.245, 5.303], [5.815, 5.243, 4.182], [3.238, 4.612, 1.743], [1.254, 6.832, 10.279], [4.629, 5.793, 6.575], [5.17, 1.274, 8.646], [2.323, 1.025, 9.342], [7.085, 9.444, 8.239], [0.716, 8.861, 5.95], [0.583, 5.632, 2.427], [0.387, 1.198, 7.149], [6.207, 8.693, 0.564], [4.782, 2.816, 6.023], [4.24, 9.603, 2.554], [7.324, 5.089, 8.572]], "Hf": [[9.257, 7.323, 8.616], [1.257, 1.13, 1.99], [8.011, 1.694, 5.521], [8.833, 5.39, 5.158], [0.716, 3.858, 10.267], [3.144, 6.854, 4.107], [2.491, 0.822, 4.705], [1.545, 3.941, 4.985], [1.929, 6.504, 7.375]], "O": [[10.227, 4.719, 3.793], [2.595, 0.629, 0.527], [0.413, 5.267, 6.222], [3.831, 7.57, 7.219], [7.717, 9.029, 1.398], [0.605, 5.727, 8.964], [1.19, 2.244, 3.757], [8.705, 3.504, 6.067], [1.259, 0.032, 6.182], [9.901, 3.343, 8.864], [8.204, 8.442, 7.225], [10.202, 10.002, 1.711], [5.558, 7.119, 0.921], [5.83, 9.476, 6.897], [4.819, 2.178, 10.144], [7.923, 7.063, 4.867], [7.867, 1.774, 0.771], [3.703, 0.19, 8.415], [4.422, 4.77, 0.162], [10.28, 7.768, 10.432], [6.795, 0.71, 8.553], [8.482, 1.799, 3.636], [9.9, 8.886, 4.778], [3.873, 10.188, 5.645], [2.912, 5.389, 5.772], [10.086, 4.858, 1.173], [5.408, 4.363, 5.646], [3.366, 8.138, 2.69], [7.441, 4.684, 3.855], [7.075, 3.45, 9.211], [9.159, 0.993, 7.001], [3.443, 0.716, 2.86], [7.558, 10.168, 5.04], [8.655, 9.49, 9.415], [5.948, 1.585, 5.537], [2.197, 5.158, 3.251], [0.499, 7.321, 2.689], [4.628, 2.706, 7.748], [5.566, 9.739, 3.654], [8.727, 5.516, 7.417], [0.056, 2.27, 0.856], [5.174, 10.026, 1.122], [7.854, 6.408, 9.626], [5.877, 5.801, 7.854], [0.406, 7.941, 7.403], [0.698, 0.777, 8.8], [1.923, 5.539, 0.835], [5.651, 2.144, 1.965], [2.348, 2.877, 9.363], [0.76, 2.824, 6.574], [4.734, 5.171, 2.724], [5.941, 8.652, 9.328], [1.956, 7.771, 5.398], [3.215, 2.651, 5.271], [2.486, 7.522, 9.315], [3.429, 5.169, 8.17], [7.008, 4.352, 1.18], [4.996, 6.673, 4.911], [1.373, 10.112, 3.515], [2.799, 2.936, 1.604]], "Y": [[8.71, 3.518, 2.253], [4.572, 6.872, 9.349], [8.793, 1.441, 9.323], [7.065, 0.456, 2.471]]}}, "run_times": ["melt and quench on the learned potential PET-MAD-S 1.6 (with VASP's single points, to correct its pressure), 6 runs (97 to 102 atoms): 5,085 to 11,370 s each on 4 vCPUs (AMD EPYC).", "r²SCAN+rVV10 relaxation in VASP, 6 runs (97 to 102 atoms): 248 to 479 s each on 16 vCPUs (AMD EPYC, Intel Xeon).", "r²SCAN response to a field in VASP, 4 runs (97 to 102 atoms): 673 to 2,495 s each on 16 vCPUs (AMD EPYC, Intel Xeon).", "r²SCAN+rVV10 force constants in VASP, 4 runs (97 to 102 atoms): 524 to 740 s each on 16 vCPUs (AMD EPYC, Intel Xeon).", "r²SCAN+rVV10 elastic constants in VASP, 6 runs (97 to 102 atoms): 664 to 1,415 s each on 16 vCPUs (AMD EPYC, Intel Xeon).", "HSE06 levels in VASP, 4 runs (97 to 102 atoms): 156 to 208 s each on 16 vCPUs (AMD EPYC, Intel Xeon).", "r²SCAN optical spectrum in VASP, 4 runs (97 to 102 atoms): 366 to 591 s each on 16 vCPUs (AMD EPYC, Intel Xeon)."]}